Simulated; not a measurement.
{"formula": "C18H20", "space_group": "P2_1/c", "property": "electric field gradients and quadrupole couplings", "method": {"name": "r²SCAN+rVV10", "program": "dft", "known_error": "In our tests on 74 crystals, 83 quadrupole couplings of various elements lay typically 10% from the measured ones, and within 25% four times in five, though small ones can be far off."}, "notes": ["The gradients are for atoms at rest. Vzz is the tensor's principal value of largest size. A coupling is the size of eQVzz/h, for the isotope's tabulated quadrupole moment Q (Stone, IAEA, INDC(NDS)-0833, 2021). A site's number counts its element's sites in the structure's order.", "Our tests had no ²H. Where water or a CH₃, NH₃ or NH₄ group turns, a measured coupling is an average, and can be far smaller.", "The remaining notes are on the crystal's structure and ground state.", "In a crystal of molecules, the gap in r²SCAN+rVV10 was typically 35 to 45% narrower than by G₀W₀ in our tests."], "caution": "Some of these results are doubtful; see the notes after them.", "values": {"sites": {"C1": {"Vzz_1e21_V_per_m2": -0.52, "asymmetry": 0.73}, "C2": {"Vzz_1e21_V_per_m2": 0.35, "asymmetry": 0.93}, "C3": {"Vzz_1e21_V_per_m2": 3.05, "asymmetry": 0.14}, "C4": {"Vzz_1e21_V_per_m2": 3.06, "asymmetry": 0.2}, "C5": {"Vzz_1e21_V_per_m2": 2.7, "asymmetry": 0.23}, "C6": {"Vzz_1e21_V_per_m2": -0.45, "asymmetry": 0.69}, "C7": {"Vzz_1e21_V_per_m2": 2.89, "asymmetry": 0.11}, "C8": {"Vzz_1e21_V_per_m2": 2.67, "asymmetry": 0.18}, "C9": {"Vzz_1e21_V_per_m2": 2.95, "asymmetry": 0.16}, "H1": {"Vzz_1e21_V_per_m2": 2.71, "asymmetry": 0.01, "Vzz_axis": "towards a neighbouring C", "isotope": "2H", "quadrupole_coupling_size_MHz": 0.187, "highest_NQR_line_MHz": 0.141}, "H2": {"Vzz_1e21_V_per_m2": 2.72, "asymmetry": 0.02, "Vzz_axis": "towards a neighbouring C", "isotope": "2H", "quadrupole_coupling_size_MHz": 0.188, "highest_NQR_line_MHz": 0.142}, "H3": {"Vzz_1e21_V_per_m2": 2.75, "asymmetry": 0.03, "Vzz_axis": "towards a neighbouring C", "isotope": "2H", "quadrupole_coupling_size_MHz": 0.19, "highest_NQR_line_MHz": 0.144}, "H4": {"Vzz_1e21_V_per_m2": 2.9, "asymmetry": 0.05, "Vzz_axis": "towards a neighbouring C", "isotope": "2H", "quadrupole_coupling_size_MHz": 0.2, "highest_NQR_line_MHz": 0.153}, "H5": {"Vzz_1e21_V_per_m2": 2.62, "asymmetry": 0.02, "Vzz_axis": "towards a neighbouring C", "isotope": "2H", "quadrupole_coupling_size_MHz": 0.181, "highest_NQR_line_MHz": 0.137}, "H6": {"Vzz_1e21_V_per_m2": 2.85, "asymmetry": 0.06, "Vzz_axis": "towards a neighbouring C", "isotope": "2H", "quadrupole_coupling_size_MHz": 0.197, "highest_NQR_line_MHz": 0.151}, "H7": {"Vzz_1e21_V_per_m2": 2.84, "asymmetry": 0.06, "Vzz_axis": "towards a neighbouring C", "isotope": "2H", "quadrupole_coupling_size_MHz": 0.196, "highest_NQR_line_MHz": 0.151}, "H8": {"Vzz_1e21_V_per_m2": 2.71, "asymmetry": 0.02, "Vzz_axis": "towards a neighbouring C", "isotope": "2H", "quadrupole_coupling_size_MHz": 0.187, "highest_NQR_line_MHz": 0.141}, "H9": {"Vzz_1e21_V_per_m2": 2.88, "asymmetry": 0.06, "Vzz_axis": "towards a neighbouring C", "isotope": "2H", "quadrupole_coupling_size_MHz": 0.199, "highest_NQR_line_MHz": 0.152}, "H10": {"Vzz_1e21_V_per_m2": 2.87, "asymmetry": 0.07, "Vzz_axis": "towards a neighbouring C", "isotope": "2H", "quadrupole_coupling_size_MHz": 0.198, "highest_NQR_line_MHz": 0.152}}}, "structure": {"cell": {"a": 5.35, "b": 17.623, "c": 7.34, "beta": 115.55}, "sites": [["C", "4e", 0.0457, 0.021, 0.3226], ["C", "4e", 0.0337, 0.5627, 0.8761], ["C", "4e", 0.0342, 0.7093, 0.4953], ["C", "4e", 0.062, 0.1127, 0.808], ["C", "4e", 0.1214, 0.6624, 0.6639], ["C", "4e", 0.147, 0.0712, 0.5098], ["C", "4e", 0.2396, 0.2074, 0.1495], ["C", "4e", 0.3361, 0.1109, 0.9553], ["C", "4e", 0.4246, 0.1579, 0.1238], ["H", "4e", 0.1525, 0.1307, 0.4686], ["H", "4e", 0.1793, 0.0277, 0.245], ["H", "4e", 0.1621, 0.5389, 0.2849], ["H", "4e", 0.18, 0.7475, 0.4765], ["H", "4e", 0.2455, 0.5801, 0.9787], ["H", "4e", 0.3069, 0.2444, 0.2803], ["H", "4e", 0.3355, 0.6649, 0.7766], ["H", "4e", 0.3607, 0.0552, 0.6108], ["H", "4e", 0.3601, 0.6566, 0.2662], ["H", "4e", 0.4838, 0.0732, 0.9366]], "relaxed_in": "r²SCAN+rVV10", "starting_structure": "a measured one from the Crystallography Open Database"}, "ground_state": {"method": "r²SCAN+rVV10", "program": "dft", "energy_above_hull_meV_per_atom": 102, "magnetic_order": "none"}, "notes_on_the_results": {"notes": ["Where the asymmetry is near 1, Vzz's sign and axis say little.", "The remaining notes are on the crystal's structure and ground state.", "Its volume ends 8% smaller than in the measured structure from which it began. The calculation leaves out thermal and zero-point expansion."]}, "run_times": {"this_property": ["r²SCAN+rVV10 single point with electric field gradients (76 atoms, 80 k-points): 27 s on 16 vCPUs (AMD EPYC)."]}}